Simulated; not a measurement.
{"formula": "K2CdSn", "space_group": "Cmcm", "property": "effective masses", "method": {"name": "r²SCAN without spin–orbit coupling or phonons, as the bare bands' conductivity masses, averaged over each edge's carriers at 300 K", "program": "The DFT code and BoltzTraP2 26.3.1"}, "notes": ["A carrier's mass is the harmonic mean over directions.", "The distance to the next band is the least at one k-point, among the states within 0.1 eV of the edge.", "Coordinates of k are in the reciprocal axes of the conventional cell.", "The remaining notes are on the crystal's structure and ground state.", "The crystal's relaxation began in space group Ama2 with 8 atoms in the primitive cell, and ended within 0.03 Å of the higher symmetry of space group Cmcm."], "caution": "Some of these results are doubtful; see the notes after them.", "values": {"electron_mass_mₑ": 0.54, "electron_masses_by_direction_mₑ": {"along c": 0.27, "along a": 0.71, "along b": 2.0}, "electron_density_of_states_mass_mₑ": 0.83, "effective_density_of_conduction_states_at_300_K_per_cm3": 1.9e+19, "conduction_bottom_at": "Γ", "distance_to_the_next_conduction_band_eV": 0.57, "hole_mass_mₑ": 0.77, "hole_masses_by_direction_mₑ": {"along a": 0.46, "along c": 0.8, "along b": 2.2}, "hole_density_of_states_mass_mₑ": 0.86, "effective_density_of_valence_states_at_300_K_per_cm3": 2e+19, "valence_top_at": "zone-boundary point k = (1, 0, 0)", "distance_to_the_next_valence_band_eV": 0.51}, "structure": {"cell": {"a": 10.928, "b": 8.58, "c": 6.457}, "sites": [["K", "8g", 0.172, 0.3567, 0.25], ["Cd", "4a", 0, 0, 0], ["Sn", "4c", 0, 0.7364, 0.25]], "relaxed_in": "r²SCAN", "starting_structure": "a calculated one from the Materials Project"}, "ground_state": {"method": "r²SCAN", "program": "dft", "energy_above_hull_meV_per_atom": 0, "magnetic_order": "none"}, "notes_on_the_results": {"notes": ["The gap of these bands, 0.17 eV, is well under HSE06's with spin–orbit coupling, 0.30, so a light band's mass is probably too light.", "The remaining notes are on the crystal's structure and ground state.", "Learned potentials relaxed some other structures of this formula and put them higher, and DFT didn't calculate them, so one may still be lower.", "In r²SCAN, a gap as narrow as this crystal's is often half the real one, or less."], "on_the_method": {"known_error": "These bands' gap is far from HSE06's, which our tests don't cover, and a light band's mass can then be off by a factor of two or more."}}, "run_times": {"this_property": ["r²SCAN single point with band energies, 2 runs (8 atoms, 105 k-points): 13 s (bands at 1 k-point) and 14 s (bands at 39 k-points) on 4 vCPUs (AMD EPYC).", "r²SCAN single point with band energies, 5 runs (8 atoms, 105 k-points): from 12 s (bands at 320 k-points) to 38 s (bands at 221 k-points) on 16 vCPUs (AMD EPYC), summing to 1.7 min.", "BoltzTraP2, band interpolation and Boltzmann transport (8 atoms, 3 bands, 729 irreducible k-points): 19 s on 4 vCPUs (AMD EPYC).", "Together these used 30 vCPU-minutes."]}}